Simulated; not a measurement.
{"formula": "Ni2Ti3V(PO4)6", "space_group": "P1", "property": "refractive index and optical absorption", "method": {"name": "r²SCAN+U by independent particles, moved to HSE06's gap, without excitons, local fields, phonons or spin–orbit coupling", "program": "dft", "known_error": "We have no test on magnets, and in our tests on 54 other crystals with direct gaps over 1.2 eV, it missed the refractive index measured below the gap by 3% on average."}, "notes": ["HSE06 can hold up moments and open a false gap in a compound that is really a metal, as many with one d electron or a mixed valence are.", "The onsets share the error of HSE06's gap. In our tests on 44 magnetic insulators of 3d metals, HSE06 missed the measured gap, mostly an edge of absorption, by 0.7 eV on average, and was usually too wide.", "Coordinates of k are in the reciprocal axes of the conventional cell.", "The remaining notes are on the crystal's structure and ground state.", "In our tests on oxides, the gap in r²SCAN with a U missed measured ones by 0.5 eV on average, and was about as often too wide as too narrow.", "r²SCAN+U can choose the wrong magnetic order, or give one to a crystal that really has none.", "With a U, an order of the d orbitals can distort a crystal far more than it really does."], "caution": "Some of these results are doubtful; see the notes after them.", "values": {"refractive_index_at_long_wavelengths": 1.89, "electronic_permittivity": 3.56, "refractive_index_at_589_nm": 1.8, "refractive_index_at_589_nm_by_polarisation": {"at 36° from b": 1.69, "at 59° from a": 1.84, "at 54° from b": 1.85}, "birefringence_at_long_wavelengths": 0.189, "birefringence_at_589_nm": 0.159, "abbe_number": null, "onset_of_direct_absorption_at_1_per_μm_eV": 1.52, "onset_above_band_gap_eV": 0.0, "onset_of_direct_absorption_at_10_per_μm_eV": 1.54, "direct_absorption_at_589_nm_per_μm": 0, "efficiency_of_an_ideal_solar_cell_0.5_μm_thick_by_direct_absorption_percent": 15.5}, "structure": {"cell": {"a": 8.398, "b": 8.412, "c": 8.428, "alpha": 61.17, "beta": 61.32, "gamma": 61.31}, "sites": [["Ni", "1a", 0, 0, 0], ["Ni", "1a", 0.4992, 0.4997, 0.4976], ["Ti", "1a", 0.1419, 0.141, 0.14], ["Ti", "1a", 0.3542, 0.3547, 0.3521], ["Ti", "1a", 0.6451, 0.6446, 0.643], ["V", "1a", 0.858, 0.8611, 0.8586], ["P", "1a", 0.0473, 0.7477, 0.4564], ["P", "1a", 0.2484, 0.5464, 0.9491], ["P", "1a", 0.4579, 0.0466, 0.7463], ["P", "1a", 0.5466, 0.9514, 0.2482], ["P", "1a", 0.7484, 0.4583, 0.0448], ["P", "1a", 0.9506, 0.2487, 0.5443], ["O", "1a", 0.0109, 0.8111, 0.6124], ["O", "1a", 0.053, 0.9043, 0.2591], ["O", "1a", 0.092, 0.7434, 0.9438], ["O", "1a", 0.1125, 0.3218, 0.4905], ["O", "1a", 0.1811, 0.3917, 0.985], ["O", "1a", 0.2457, 0.5867, 0.4348], ["O", "1a", 0.2612, 0.0521, 0.9027], ["O", "1a", 0.3218, 0.491, 0.1109], ["O", "1a", 0.3919, 0.9871, 0.1807], ["O", "1a", 0.4099, 0.5648, 0.7524], ["O", "1a", 0.4391, 0.2443, 0.5852], ["O", "1a", 0.4906, 0.1127, 0.3222], ["O", "1a", 0.5112, 0.8864, 0.6718], ["O", "1a", 0.564, 0.7537, 0.4097], ["O", "1a", 0.5874, 0.438, 0.2423], ["O", "1a", 0.6137, 0.0092, 0.8132], ["O", "1a", 0.6733, 0.5113, 0.885], ["O", "1a", 0.7436, 0.9464, 0.0933], ["O", "1a", 0.7531, 0.4099, 0.5635], ["O", "1a", 0.8122, 0.6156, 0.0086], ["O", "1a", 0.887, 0.6728, 0.5085], ["O", "1a", 0.905, 0.2616, 0.0506], ["O", "1a", 0.9445, 0.0922, 0.7418], ["O", "1a", 0.9863, 0.1824, 0.3898]], "relaxed_in": "r²SCAN+U (U = 2.4 eV on Ni, 1.4 eV on Ti and 1 eV on V)", "starting_structure": "a calculated one from the Materials Project"}, "ground_state": {"method": "r²SCAN+U", "program": "dft", "energy_above_hull_meV_per_atom": 19, "magnetic_order": "ferrimagnetic", "kind_of_order_is_decided_in_this_method": false}, "notes_on_the_results": {"notes": ["Every transition is moved up by 0.82 eV, which makes the least direct gap 1.52 eV, as in HSE06. That is also its band gap.", "The transition across r²SCAN+U's least direct gap, at the zone-boundary point k = (0.5, 0.5, 0.5), is weak: its Kane energy 2|p|²/m is 0.08 eV, as a mean over polarisations. The first transition at that point whose mean Kane energy is 1 eV or more lies 2.98 eV higher. But absorption is strong just above that gap, so the transition across the least direct gap doesn't describe the edge.", "Some polarisation reaches 1 per μm at 1.52 eV, and at 1.69 eV all of them do, a spread of 0.17 eV. The first polarisation lies at 36° from b and the last at 40° from c, 75° apart.", "Up to 9 eV, the mean ε₂, smoothed by 0.1 eV, has 6 peaks, of which the lowest in energy and the most prominent are 2.0 at 1.6 eV, 2.9 at 5.0 eV, 2.3 at 6.9 eV and 2.3 at 8.0 eV.", "The mean index rises by 0.2007 from 656 to 486 nm, for an Abbe number of 4.0, which doesn't count, since the crystal absorbs at or near those wavelengths.", "Sunlight (AM1.5G) offers 28.5 mA/cm² above the band gap of 1.52 eV, of which a film 500 nm thick on a mirror, with no reflection at its front, absorbs 14.1. With only the radiative loss of a perfect absorber with that gap, a film's efficiency would be 15.5%. That is as uncertain as the absorption near the edge.", "The shift exceeds the gap that it corrects, so the strength of the absorption near the edge is uncertain. Where that absorption is strong, the index is uncertain too, even at long wavelengths. In a magnet one shift for all transitions is crude, and those within an ion's own shell, which colour many such crystals, are missing.", "The remaining notes are on the crystal's structure and ground state.", "The crystal's structure is within 0.1 Å of space group R3.", "The crystal's relaxation began in space group R3 with 36 atoms in the primitive cell, and didn't keep that symmetry.", "The lowest calculated mixture of competing phases rests on the fitted energy of Ni, with which that metal's compounds are usually off by 0.1 eV for each of its atoms, and seldom by over 0.3. Alloys and other metal-rich compounds of Ni are left out in r²SCAN+U, and one of them might lower the mixture.", "The magnetic order is undecided, since the lowest states are too close to rank with confidence."]}, "run_times": {"this_property": ["HSE06 single point with band energies (36 atoms, 3×3×3 k-mesh, bands at 8 k-points, spin-polarised): 18 min on 32 vCPUs (AMD EPYC).", "r²SCAN+U single point with independent-particle optics (36 atoms, 144 k-points, 36-point k-mesh for the optics, 259 bands, k·p interpolation between the k-points, spin-polarised): 4.9 min on 16 vCPUs (AMD EPYC).", "r²SCAN+U single point with independent-particle optics (36 atoms, 144 k-points, 1 k-point for the optics, 75 empty bands, spin-polarised): 11 min on 16 vCPUs (AMD EPYC).", "Together these used 14 vCPU-hours."]}}